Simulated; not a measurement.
{"property": "how strain changes a hop's barrier", "host": "fcc Au", "formula": "Au", "defect": "vanadium on a site of Au paired with a vacancy of Au", "symbol": "V_Au–v_Au", "method": "Plane-wave PAW DFT, in a supercell of 108 sites with 4×4×4 k-points, Methfessel–Paxton smearing of 0.2 eV and the defect's own symmetry, at 0 K and without vibrations, dispersion or spin–orbit coupling. The starts are the lowest form and the highest saddle of the lowest path for long-range travel that a search with elastic bands had found in r²SCAN, without strain and with an older build. That path keeps the vacancy within 4.2 Å of the guest. PBEsol relaxed the atoms to 0.005 eV/Å without strain, and to 0.01 at each strain of the series. The saddle, to twice those forces, came from a minimum-mode search on 2×2×2 k-points that tested its curvature and order once but not its ends, and was mostly followed by relaxations across that mode and our own Newton steps along it. r²SCAN and RPBE each moved the atoms again, without strain. Each method has its own lattice and elastic constants, and its cutoff's middle is 390 eV in PBEsol, 450 eV in r²SCAN and 390 eV in RPBE. Each relaxed cell was searched for lower electronic states of that symmetry. A strained one starts from the unstrained structure and magnetic order, so another form may come lower under strain. Dipoles come from the stress less the perfect supercell's, averaged over the defect's own symmetry.", "known_error": "This kind missed its check against measurements. The main methods missed five measured migration volumes, all small and four of them in metals, by 93% of their mean size on average, and one in its sign. PBEsol came within 15% on average of ten activation volumes of diffusion in Cu, Ag, Au and Al, but those are mostly the vacancy's formation. Five interstitials' anisotropies at rest in bcc metals came within 4% on average, though four were measured only as one range. No compound or saddle's anisotropy was checked. The k-mesh suits the barrier and the migration volume, in which its error mostly cancels, but is coarse for each state's own relaxation volume and dipole. ", "definitions": "Strain and stress are positive in tension. The conventional cell's a lies along x and its b in the plane of x and y, and tensors are listed as xx, yy, zz, yz, xz and xy. The elastic dipole is minus the formation energy's slope in the strain, with the atoms' chemical potentials fixed. The relaxation volume is that energy's slope in the pressure, where 1 Å³ is 6.24 meV/GPa. It's the crystal's change of volume at a fixed number of sites. An atom's listed neighbours are only its nearest, and may leave out bonds that are over about a tenth longer. So these volumes and the series leave out the new site that a vacancy's atom may take elsewhere, which its formation volume and enthalpy would include. The barrier is the saddle's energy over the lowest form's, which needn't lie beside it, and leaves out the defect's formation. The migration dipole is the saddle's less the mean over the lowest form's orientations, and a positive migration volume means that pressure raises the barrier. Under biaxial strain the crystal is a film on the named plane with a free face, and under uniaxial stress a bar along the named direction with free sides, both by linear elasticity. Slopes are for the printed orientation under each equivalent plane or direction. The series takes at each sign the one that lowers the energy most, as if the defect could turn, and does so for the form and the saddle separately, so it gives the easiest copy of this hop, which needn't be enough for long-range travel. The barrier's slopes hold only while a strain splits the lowest form's orientations by less than kT.", "notes": ["In r²SCAN the program doubted the state or energy of the lowest form (lowered_symmetry)."], "host_crystal": {"space_group": "Fm-3m", "a_b_c_Å": {"PBEsol": [4.083, 4.083, 4.083], "r²SCAN": [4.124, 4.124, 4.124], "RPBE": [4.198, 4.198, 4.198]}, "volume_per_atom_Å3": {"PBEsol": 17.01, "r²SCAN": 17.54, "RPBE": 18.5}, "bulk_modulus_GPa": {"PBEsol": 175, "r²SCAN": 154, "RPBE": 121}, "elastic_constants_in_PBEsol_GPa": {"C11": 193, "C12": 166, "C44": 34}}, "lowest_form": {"structure_in_PBEsol": {"point_group_within_0.04_Å": "4mm", "in_words": "One V has 12 Au at 2.83 to 2.86 Å, and lies on a site of Au, which in the perfect crystal has 12 neighbours at a mean 2.89 Å. A site of Au, which in the perfect crystal has 12 neighbours at a mean 2.89 Å, is empty, with 12 Au at 2.82 to 2.83 Å from its middle. The largest moments, in μB, are 2.23 on V.", "nearest_atoms_Å": ["V 2.03 0.00 0.00", "Au -2.02 1.99 1.99", "Au -2.02 -1.99 1.99", "Au -2.02 1.99 -1.99", "Au -2.02 -1.99 -1.99", "Au 0.01 1.98 0.00", "Au 0.01 0.00 1.98", "Au -4.03 2.00 0.00", "Au -4.03 0.00 2.00", "Au 0.01 -1.98 0.00", "Au 0.01 0.00 -1.98", "Au -4.03 -2.00 0.00", "Au -4.03 0.00 -2.00", "Au 2.04 2.00 2.00", "Au 2.04 -2.00 2.00", "Au 2.04 2.00 -2.00", "Au 2.04 -2.00 -2.00", "Au 4.06 2.01 0.00", "Au 4.06 0.00 2.01", "Au 4.06 -2.01 0.00"]}, "change_in_the_cell's_moment_μB": {"PBEsol": 3.1, "r²SCAN": 3.2, "RPBE": 3.4}, "guest's_moment_μB": {"PBEsol": 2.2, "r²SCAN": 2.5, "RPBE": 2.5}, "Bader_charges_and_volumes_in_PBEsol": "V +1.21 e and 10.7 Å³", "elastic_dipole_eV": {"PBEsol": [-10.2, -10.0, -10.0, 0.0, 0.0, 0.0], "r²SCAN": [-9.3, -9.0, -9.0, 0.0, 0.0, 0.0], "RPBE": [-7.8, -7.5, -7.5, 0.0, 0.0, 0.0]}, "relaxation_volume_Å3": {"PBEsol": -9.2, "r²SCAN": -9.5, "RPBE": -10.1}}, "saddle": {"structure_in_PBEsol": {"point_group_within_0.04_Å": "mmm", "in_words": "One V lies between the sites, with 4 Au at 2.62 Å. A site of Au, which in the perfect crystal has 12 neighbours at a mean 2.89 Å, is empty, with 11 Au at 2.69 to 2.99 Å from its middle. A second has the same distances. The largest moments, in μB, are 2.48 on V.", "nearest_atoms_Å": ["V 0.00 0.00 0.00", "Au 1.02 -1.02 2.18", "Au -1.02 1.02 2.18", "Au 1.02 -1.02 -2.18", "Au -1.02 1.02 -2.18", "Au -2.89 0.91 0.00", "Au -0.91 2.89 0.00", "Au 2.89 -0.91 0.00", "Au 0.91 -2.89 0.00", "Au 3.00 3.00 0.00", "Au -3.00 -3.00 0.00", "Au -3.00 -1.01 2.03", "Au 1.01 3.00 2.03", "Au 3.00 1.01 2.03", "Au -1.01 -3.00 2.03", "Au -3.00 -1.01 -2.03", "Au 1.01 3.00 -2.03", "Au 3.00 1.01 -2.03", "Au -1.01 -3.00 -2.03"]}, "change_in_the_cell's_moment_μB": {"PBEsol": 3.1, "r²SCAN": 3.1, "RPBE": 3.3}, "guest's_moment_μB": {"PBEsol": 2.5, "r²SCAN": 2.6, "RPBE": 2.7}, "Bader_charges_and_volumes_in_PBEsol": "V +1.19 e and 13.1 Å³", "elastic_dipole_eV": {"PBEsol": [-8.4, -8.4, -2.5, 0.0, 0.0, 0.2], "r²SCAN": [-7.3, -7.3, -1.6, 0.0, 0.0, 0.2], "RPBE": [-6.3, -6.3, -1.1, 0.0, 0.0, -0.2]}, "relaxation_volume_Å3": {"PBEsol": -5.9, "r²SCAN": -5.6, "RPBE": -6.1}}, "hop": {"largest_moves_between_its_ends": "V by (2.0, 2.0, 0.0) Å", "barrier_eV": {"PBEsol": 1.21, "r²SCAN": 0.91, "RPBE": 1.02}, "migration_dipole_eV": {"PBEsol": [1.7, 1.7, 7.6, 0.0, 0.0, 0.2], "r²SCAN": [1.8, 1.8, 7.5, 0.0, 0.0, 0.2], "RPBE": [1.3, 1.3, 6.5, 0.0, 0.0, -0.2]}, "migration_volume_Å3": {"PBEsol": 3.3, "r²SCAN": 3.8, "RPBE": 4.0}, "slopes_of_the_barrier": {"meV_per_%_of_biaxial_strain": {"(1 1 1), (1 1 -1)": {"PBEsol": -19, "r²SCAN": -17, "RPBE": -20}, "(1 -1 -1), (1 -1 1)": {"PBEsol": -26, "r²SCAN": -23, "RPBE": -15}}, "meV_per_%_of_strain_under_uniaxial_stress": {"[1 0 0], [0 1 0]": {"PBEsol": 26, "r²SCAN": 26, "RPBE": 23}, "[0 0 1]": {"PBEsol": -60, "r²SCAN": -59, "RPBE": -53}}}, "classical_rates_with_an_assumed_prefactor_of_1e13_per_s": {"at_400_°C": {"log10_of_hops_per_s": {"PBEsol": 3.9, "r²SCAN": 6.2, "RPBE": 5.4}, "factor_at_1_GPa_of_pressure": {"PBEsol": 0.7, "r²SCAN": 0.66, "RPBE": 0.65}, "range_of_the_methods_in_decades": 2.3}}}, "agreement_of_the_methods": "Each of the defect's volumes and slopes has 3 methods. Of the 7 that aren't close to zero, they agree on every sign, and their range is a median 11% of the largest size.", "series_in_PBEsol": {"hydrostatic_pressure": {"volume_change_%": [-1.5, 0.0, 1.5], "pressure_GPa": [2.75, 0.0, -2.5], "lowest_form": {"mean_distance_from_V_to_its_12_nearest_Au_Å": [2.827, 2.841, 2.855], "mean_distance_from_an_empty_site_of_Au_to_its_neighbours_Å": [2.811, 2.828, 2.845]}, "saddle": {"mean_distance_from_V_to_its_4_nearest_Au_Å": [2.6, 2.615, 2.631], "mean_distance_from_an_empty_site_of_Au_to_its_neighbours_less_any_that_has_left_its_site_Å": [2.845, 2.862, 2.878]}, "barrier_eV": [1.27, 1.213, 1.16]}, "biaxial_strain_on_(1 1 1)_unless_another_is_named": {"strain_%": [-2.0, -1.0, 0.0, 1.0, 2.0], "stress_GPa": [-4.1, -1.83, 0.0, 1.45, 2.59], "volume_change_per_unit_strain": 0.62, "lowest_form": {"mean_distance_from_V_to_its_12_nearest_Au_Å": [2.827, 2.835, 2.841, 2.846, 2.849], "mean_distance_from_an_empty_site_of_Au_to_its_neighbours_Å": [2.811, 2.82, 2.828, 2.834, 2.84]}, "saddle": {"plane": ["(1 1 1)", "(1 1 1)", null, "(1 -1 -1)", "(1 -1 -1)"], "mean_distance_from_V_to_its_4_nearest_Au_Å": [2.601, 2.607, 2.615, 2.619, 2.624], "mean_distance_from_an_empty_site_of_Au_to_its_neighbours_less_any_that_has_left_its_site_Å": [2.846, 2.854, 2.862, 2.867, 2.872]}, "barrier_eV": [1.265, 1.237, 1.213, 1.198, 1.2]}, "uniaxial_stress_along_[1 0 0]_unless_another_is_named": {"strain_%": [-1.0, 0.0, 1.0], "stress_GPa": [-0.35, 0.0, 0.42], "volume_change_per_unit_strain": 0.07, "lowest_form": {"direction": ["[1 0 0]", null, "[0 1 0]"], "mean_distance_from_V_to_its_12_nearest_Au_Å": [2.839, 2.841, 2.841], "mean_distance_from_an_empty_site_of_Au_to_its_neighbours_Å": [2.826, 2.828, 2.828]}, "saddle": {"direction": ["[1 0 0]", null, "[0 0 1]"], "mean_distance_from_V_to_its_4_nearest_Au_Å": [2.617, 2.615, 2.623], "mean_distance_from_an_empty_site_of_Au_to_its_neighbours_less_any_that_has_left_its_site_Å": [2.861, 2.862, 2.862]}, "barrier_eV": [1.19, 1.213, 1.156]}}, "run_times": ["PBEsol relaxation and search for lower states of the perfect supercell, in the DFT code (108 atoms): 73 s on 32 vCPUs (AMD EPYC).", "PBEsol relaxation and search for lower states, in the DFT code, 2 runs (107 atoms): 506 to 848 s each on 32 vCPUs (AMD EPYC).", "PBEsol relaxations and searches for lower states under strain of the perfect supercell, in the DFT code, 6 runs (108 atoms): 198 to 465 s each on 32 vCPUs (AMD EPYC).", "PBEsol relaxations and searches for lower states under strain, in the DFT code, 3 runs (107 atoms): 790 to 2,457 s each on 32 vCPUs (AMD EPYC, Intel Xeon).", "PBEsol saddle search, in the DFT code (107 atoms): 904 s on 32 vCPUs (AMD EPYC).", "PBEsol saddle search and search for lower states, in the DFT code (107 atoms): 230 s on 32 vCPUs (AMD EPYC).", "PBEsol saddle searches and searches for lower states under strain, in the DFT code, 3 runs (107 atoms): 841 to 2,560 s each on 32 vCPUs (AMD EPYC, Intel Xeon).", "r²SCAN relaxation and search for lower states of the perfect supercell, in the DFT code (108 atoms): 88 s on 32 vCPUs (AMD EPYC).", "r²SCAN relaxation and search for lower states, in the DFT code (107 atoms): 3,132 s on 32 vCPUs (Intel Xeon).", "r²SCAN saddle search and search for lower states, in the DFT code (107 atoms): 1,548 s on 32 vCPUs (Intel Xeon).", "RPBE relaxation and search for lower states of the perfect supercell, in the DFT code (108 atoms): 39 s on 32 vCPUs (AMD EPYC).", "RPBE relaxation and search for lower states, in the DFT code (107 atoms): 470 s on 32 vCPUs (Intel Xeon).", "RPBE saddle search and search for lower states, in the DFT code (107 atoms): 542 s on 32 vCPUs (Intel Xeon)."]}